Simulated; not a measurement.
{"formula": "Zr2Pd4GaAl", "space_group": "P-3m1", "property": "orbital make-up of the electronic states", "method": {"name": "r²SCAN, with Löwdin's projections of the states", "program": "our DFT code", "known_error": "In our tests on 61 crystals, our DFT code and VASP agreed within 0.05 eV on a centre and 1 point on a share nine times in ten, but another choice of orbitals often changes a share by 10 to 60% of itself, and typically moves a centre by 0.1 eV, or by 0.3 for an early metal's d and 0.7 for a metal's p."}, "notes": ["Our DFT code projects the states on free atoms' orbitals, made orthogonal by Löwdin's method, and our own script averages over energy, so counts and shares are approximate.", "A shell's centre is the mean energy of the middle 80% of its filled states, over all its element's atoms, and its marks are the means around their 10% and 90% points. Its count includes its share of the bonds, so a formally empty shell has one too.", "Energies are from the Fermi level, and states are counted down to −12 eV, or −17 for Zr 4d, Ga 4s, Ga 4p and Al 3p. A shell may have gaps between its marks, so its centre is a mean and needn't be a level. Weight in a distant band can pull a mark far out, and the centre too.", "Densities of states are of both spins, and are converged to about 5%, except beside narrow peaks and in dips. Those at the Fermi level are averaged over about 0.1 eV, so beside a steep edge they take in its tail.", "The rest of the states lies in shells that aren't named, such as most elements' outer s, or in no orbital, as between the atoms. Most metals' empty p shells aren't projected on, so their neighbours' counts and shares take in part of that weight."], "structure": {"cell": {"a": 4.288, "c": 8.571}, "sites": [["Zr", "2d", "1/3", "2/3", 0.2491], ["Pd", "2d", "1/3", "2/3", 0.5847], ["Pd", "2d", "1/3", "2/3", 0.913], ["Ga", "1a", 0, 0, 0], ["Al", "1b", 0, 0, 0.5]], "relaxed_in": "r²SCAN", "starting_structure": "a calculated one from the Open Quantum Materials Database"}, "values": {"filled_shells": {"Zr 4d": {"electrons_per_atom": 2.8, "centre_eV": -2.41, "lower_mark_eV": -5.5, "upper_mark_eV": -0.2}, "Pd 4d": {"electrons_per_atom": 9.2, "centre_eV": -3.78, "lower_mark_eV": -5.2, "upper_mark_eV": -2.3}, "Ga 4s": {"electrons_per_atom": 1.2, "centre_eV": -6.84, "lower_mark_eV": -8.5, "upper_mark_eV": -1.9}, "Ga 4p": {"electrons_per_atom": 2.4, "centre_eV": -2.98, "lower_mark_eV": -5.5, "upper_mark_eV": -0.3}, "Al 3p": {"electrons_per_atom": 2.3, "centre_eV": -2.91, "lower_mark_eV": -5.5, "upper_mark_eV": -0.2}}, "states_at_the_fermi_level_per_eV_per_atom": 0.66, "mean_states_per_eV_per_atom_in_ranges_from_the_fermi_level": {"−1.5 to 0 eV": 0.52, "−0.3 to 0 eV": 0.7, "0 to 0.3 eV": 0.41, "0 to 1.5 eV": 0.45}, "shares_at_the_fermi_level_percent": {"Zr 4d": 42, "Al 3p": 16, "Ga 4p": 15, "Pd 4d": 13, "Ga 4s": 1, "the rest": 14}, "states_at_the_fermi_level_per_eV_per_atom_of_its_element": {"Zr 4d": 1.11, "Pd 4d": 0.17, "Ga 4s": 0.028, "Ga 4p": 0.79, "Al 3p": 0.86}}, "ground_state": {"method": "r²SCAN", "program": "our DFT code", "energy_above_hull_meV_per_atom": 32, "magnetic_order": "none"}, "notes_on_the_results": {"notes": ["Within 1.5 eV of the Fermi level the density of states, per eV and atom and averaged over about 0.1 eV, is highest (0.77) at −0.05 eV. Within 1.5 eV of the Fermi level it is lowest (0.20) at the upper end of that range."]}, "run_times": {"this_property": ["Our DFT code, r²SCAN single point with density of states (8 atoms, 400 k-points, 2,592-point k-mesh for the density of states): 15 s on 16 vCPUs (AMD EPYC)."]}}